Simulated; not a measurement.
{"formula": "Th2NiB10", "space_group": "Pbam", "property": "optical response and colour of a metal", "method": {"name": "r²SCAN", "program": "dft", "known_error": "In our tests on 21 metals, its reflectance near 633 nm missed the measured one by 4 percentage points in the median, but by 19 to 28 in copper, TiN and AuAl₂, and in an earlier test by 38 in VN."}, "notes": ["The spectrum is that of independent particles, without local fields or spin–orbit coupling. The free electrons' damping isn't calculated, but taken as 0.1 eV. The transitions between bands are smeared by 0.1 eV, and their lifetimes, which would smooth peaks and dips, are left out.", "A reflectance is a flat surface's at normal incidence, and the colour is that of its mirror reflection in daylight. They and ε are means over polarisations. The film is free-standing and has that mean ε, and the sunlight is AM1.5G. The sphere is far smaller than the wavelength, and a value for a range is a mean over photon energy. The dip is the lowest clear local minimum from 390 to 750 nm, and its place is only rough.", "The lowest plasmon is taken as the first energy at which ε₁ rises through zero with an ε₂ under 2, or under 5 if that zero is sharp. The strongest peak of energy loss can lie far higher. Over 8 eV ε₁ often grazes zero, so the plasmon can be many eV wide, and another zero could have counted. Its energy hasn't been tested against measurement."], "values": {"unscreened_plasma_energy_of_free_electrons_eV": 4.1, "least_unscreened_plasma_energy_over_polarisations_eV": 3.56, "polarisation_of_plasmon_and_onset": "along c", "lowest_plasmon_eV": 18.08, "interband_onset_eV": null, "reflectance_percent": {"450 nm": 36, "550 nm": 33, "633 nm": 47, "650 nm": 48}, "permittivity_at_633_nm": {"ε1": -1.7, "ε2": 11}, "dip_in_reflectance": {"wavelength_nm": 510, "reflectance_percent": 31}, "interband_ε2": {"0.5 eV": 36, "0.75 eV": 26, "1 eV": 21, "1.25 eV": 21, "1.5 eV": 18, "2 eV": 9.9, "3 eV": 9.8, "5 eV": 10}, "plasmonic_quality_−ε1/ε2_at_633_nm": 0.16, "colour_CIELAB": {"L*": 66, "a*": 12, "b*": 1, "C*": 12}, "sunlight_absorbed_by_an_opaque_piece_percent": 50, "daylight_through_a_10_nm_film_percent": 47, "width_of_hyperbolic_range_eV": 0.0, "absorption_of_a_small_sphere_in_water_um2_per_um3": {"400 to 700 nm": 17, "700 to 1350 nm": 8.0}, "mean_interband_ε2_from_800_to_2500_nm": 23}, "structure": {"cell": {"a": 5.641, "b": 11.2, "c": 4.178}, "sites": [["Th", "4g", 0.1938, 0.3639, 0], ["Ni", "2b", 0, 0, 0.5], ["B", "4h", 0.0351, 0.1882, 0.5], ["B", "4h", 0.1254, 0.5405, 0.5], ["B", "4h", 0.1534, 0.697, 0.5], ["B", "8i", 0.2005, 0.1135, 0.2001]], "relaxed_in": "r²SCAN", "starting_structure": "a measured one from the Crystallography Open Database"}, "ground_state": {"method": "r²SCAN", "program": "dft", "energy_above_hull_meV_per_atom": 0, "magnetic_order": "none"}, "notes_on_the_results": {"notes": ["The free electrons' plasma energy is 4.10 eV (4.3 along a, 3.6 along b and 4.4 along c). The plasmon is given for light polarised along c, where the crystal conducts best. That polarisation's ε₁ first rises through zero at 1.88 eV, but with an ε₂ of 9.0 that is too damped to count as a plasmon. The lowest zero that is sharp, or has little loss, is the plasmon at 18.08 eV.", "Up to 8 eV, the mean ε₂ of the transitions between bands has a local peak of 11 at 4.6 eV. For light polarised along c, the ε₂ of the transitions between bands is already over 1 at 0.3 eV, the lowest energy that is looked at, so no onset is given. A clear window, in which it stays under 1 just above the plasmon, is looked for only where the plasmon lies under 5 eV.", "At 633 nm, by axis, ε is −2.2 + 12i along a, −3.5 + 12i along b and 0.62 + 8.5i along c. Depending on the polarisation, it reflects 49% along a, 52% along b and 38% along c, a contrast of 14 points.", "Between 0.5 and 5 eV, a small sphere of it in water absorbs with its most prominent peak at 2.12 eV, where its cross-section for each volume is 22 μm² per μm³ and ε is −0.87 + 8.7i for the polarisation that absorbs most. By 5 eV that cross-section has risen further, to 40. The sphere's plasmon needs ε₁ near −3.5 and a small ε₂.", "From 7.64 eV to 8 eV, the highest that is looked at, ε₁ is negative for one polarisation and positive for another, and that is the widest of several such stretches. But to count as hyperbolic it has to be larger in size than ε₂ in both, and no such range is 0.05 eV wide. Within that stretch it comes nearest at 7.88 eV, where ε is −0.16 + 7.0i along a, −0.62 + 6.5i along b and 0.96 + 7.2i along c."]}, "run_times": {"this_property": ["r²SCAN single point with independent-particle optics (26 atoms, 240 k-points, 147 empty bands): 36 min on 16 vCPUs (AMD EPYC)."]}}